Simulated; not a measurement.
{"material": "amorphous Nb₁O₁.₅₂N₀.₆₅ on Ge", "family": "amorphous insulators on silicon, germanium and other cubic channels", "design": {"channel": "Ge", "host": "Nb", "guest": null, "share": 0.1, "nitrogen": 0.3}, "what": "one periodic stack of amorphous Nb₁O₁.₅₂N₀.₆₅ and Ge(001), with two interfaces", "formula": "Nb40Ge88N30O71", "method": "A stack is periodic, with two abrupt interfaces on Ge(001), and has no native oxide, interlayer, hydrogen or fixed charge. The insulator has just enough extra anions to take the electrons of the faces' cut bonds. The insulator was melted and quenched between the faces by the learned potential PET-MAD, with every mass set to 25 u, under restraints that keep the channel whole, its back bonds free of anions, the anions apart and the film unpolarised. Then r²SCAN relaxed it for up to about eight steps at one k-point, with the channel's inner planes held, and lined up the two sides by the potentials at their atoms. The insulator's edges are medians over 6 cells of the glass alone, which PET-MAD quenched and r²SCAN relaxed. They are from PBE0 with 1/ε∞ of exact exchange, in one snapshot of PET-MAD's zero-point and 300 K vibrations. The channel's edges are HSE06's at r²SCAN's lattice, with the valence edge raised as spin–orbit coupling raises r²SCAN's. The code is our DFT code, but for the channel's lattice and spin–orbit shift and the glass's ε∞, which are VASP's.", "check_against_measurements": {"summary": "This method failed its check, against internal photoemission from one group on 12 channels and photoemission from seven groups on silicon. Between channels, a change in the insulator's conduction edge over the channel's valence edge was 0.68 eV off (root mean square), where 0.5 was allowed and predicting no change gives 0.70. A change of insulator was 0.69 eV off for electrons, against 0.64, and 0.87 for holes, against 0.92. Without silica, both were about twice as far off as predicting no change. Against internal photoemission, the conduction edges of insulators other than silica lay 0.5 eV too low on silicon, on average, and 0.5 eV too high on germanium. Barriers for holes were 0.7 eV too high on average, and Al₂O₃'s and HfO₂'s on silicon 0.9 to 2.3 eV too high. Nine of the alloy channels weren't compared, SiGe among them. The channel's gap, which the barrier for electrons subtracts, is unchecked, as are the density, the permittivity and the bonds.", "properties": {}}, "caveats": ["The potential feels no long-range field, and it sets where the ions near the interface end up, and so the interface's dipole. Melting eight pairs again in r²SCAN moved their mean barriers by up to 0.7 eV, and the standard errors leave that out.", "A stack has a gap if r²SCAN gives it over 0.3 eV at its one k-point. The others are averaged in, and the mean is unsound if they are the majority.", "By our own rule, a cell is partly crystallised if its cations' strongest Bragg peak is over half a perfect crystal's. Glassy ones have 0.15 to 0.4 of it, and some lie between.", "The hybrid's gaps of these glasses can miss those of real films by about 2 eV either way. Silica's is 9.9 eV against a measured 8.9 (Afanas'ev and Stesmans, 2000)."], "this_stack": {"electron_barrier_ev": 0.408, "hole_barrier_ev": 2.578, "r2scan_gap_at_one_k_point_ev": 0.596}, "mean_of_all_stacks": {"electron_barrier_ev": 0.713, "hole_barrier_ev": 2.273, "percent_with_a_gap": 90.0}, "partly_crystallised": false, "strongest_bragg_peak_of_the_cations": 0.279, "mean_atom_of_the_channel_faces": {"bonds_to_insulator_anions": 2.062, "bonds_to_insulator_cations": 0.062, "bonds_along_the_face": 0.0, "share_with_under_four_bonds": 0.0}, "largest_force_left_ev_angstrom": 0.297, "quench_ps": 13.8, "structure_from_learned_potential": {"lattice_angstrom": [[11.361, 0.0, 0.0], [0.0, 11.361, 0.0], [0.0, 0.0, 33.596]], "sites_fractional": [["Ge", 0.9686, 0.984, 0.4166], ["Ge", 0.2458, 0.2795, 0.4297], ["Ge", 0.9583, 0.4653, 0.4241], ["Ge", 0.2928, 0.7855, 0.4216], ["Ge", 0.4737, 0.0158, 0.4224], ["Ge", 0.7788, 0.2466, 0.4281], ["Ge", 0.4778, 0.4749, 0.4262], ["Ge", 0.7595, 0.7833, 0.4209], ["Ge", 0.1177, 0.385, 0.3818], ["Ge", 0.3518, 0.1396, 0.3817], ["Ge", 0.1283, 0.8757, 0.3823], ["Ge", 0.3847, 0.628, 0.3817], ["Ge", 0.6269, 0.3619, 0.3866], ["Ge", 0.8689, 0.128, 0.3752], ["Ge", 0.6235, 0.8992, 0.3799], ["Ge", 0.8611, 0.622, 0.3832], ["Ge", 0.0043, 0.2524, 0.3383], ["Ge", 0.2455, 0.0012, 0.3384], ["Ge", 0.9993, 0.744, 0.3411], ["Ge", 0.252, 0.5048, 0.3399], ["Ge", 0.4977, 0.2492, 0.3407], ["Ge", 0.7493, 0.0035, 0.3349], ["Ge", 0.5068, 0.7557, 0.3394], ["Ge", 0.7413, 0.4948, 0.3404], ["Ge", 0.125, 0.125, 0.2959], ["Ge", 0.375, 0.375, 0.2959], ["Ge", 0.125, 0.625, 0.2959], ["Ge", 0.375, 0.875, 0.2959], ["Ge", 0.625, 0.125, 0.2959], ["Ge", 0.875, 0.375, 0.2959], ["Ge", 0.625, 0.625, 0.2959], ["Ge", 0.875, 0.875, 0.2959], ["Ge", 0.0, 0.0, 0.2536], ["Ge", 0.25, 0.25, 0.2536], ["Ge", 0.0, 0.5, 0.2536], ["Ge", 0.25, 0.75, 0.2536], ["Ge", 0.5, 0.0, 0.2536], ["Ge", 0.75, 0.25, 0.2536], ["Ge", 0.5, 0.5, 0.2536], ["Ge", 0.75, 0.75, 0.2536], ["Ge", 0.125, 0.375, 0.2114], ["Ge", 0.375, 0.125, 0.2114], ["Ge", 0.125, 0.875, 0.2114], ["Ge", 0.375, 0.625, 0.2114], ["Ge", 0.625, 0.375, 0.2114], ["Ge", 0.875, 0.125, 0.2114], ["Ge", 0.625, 0.875, 0.2114], ["Ge", 0.875, 0.625, 0.2114], ["Ge", 0.0, 0.25, 0.1691], ["Ge", 0.25, 0.0, 0.1691], ["Ge", 0.0, 0.75, 0.1691], ["Ge", 0.25, 0.5, 0.1691], ["Ge", 0.5, 0.25, 0.1691], ["Ge", 0.75, 0.0, 0.1691], ["Ge", 0.5, 0.75, 0.1691], ["Ge", 0.75, 0.5, 0.1691], ["Ge", 0.125, 0.125, 0.1268], ["Ge", 0.375, 0.375, 0.1268], ["Ge", 0.125, 0.625, 0.1268], ["Ge", 0.375, 0.875, 0.1268], ["Ge", 0.625, 0.125, 0.1268], ["Ge", 0.875, 0.375, 0.1268], ["Ge", 0.625, 0.625, 0.1268], ["Ge", 0.875, 0.875, 0.1268], ["Ge", 0.9961, 0.0029, 0.079], ["Ge", 0.2514, 0.2465, 0.087], ["Ge", 0.9994, 0.4994, 0.0838], ["Ge", 0.253, 0.7496, 0.0817], ["Ge", 0.507, 0.9903, 0.085], ["Ge", 0.7515, 0.2569, 0.0827], ["Ge", 0.5035, 0.5036, 0.0834], ["Ge", 0.7491, 0.7569, 0.0824], ["Ge", 0.1311, 0.3697, 0.0448], ["Ge", 0.3779, 0.1181, 0.0489], ["Ge", 0.1326, 0.8763, 0.0369], ["Ge", 0.3902, 0.6325, 0.0383], ["Ge", 0.6352, 0.3907, 0.0394], ["Ge", 0.8624, 0.1359, 0.0351], ["Ge", 0.6357, 0.8905, 0.0363], ["Ge", 0.8773, 0.6305, 0.0418], ["Ge", 0.0064, 0.2646, 0.996], ["Ge", 0.2701, 0.0043, 0.9971], ["Ge", 0.0253, 0.7244, 0.9963], ["Ge", 0.2946, 0.4576, 0.0068], ["Ge", 0.5163, 0.2326, 0.0104], ["Ge", 0.7104, 0.0525, 0.9865], ["Ge", 0.5121, 0.7654, 0.9911], ["Ge", 0.7236, 0.557, 0.9939], ["N", 0.2692, 0.4803, 0.9525], ["N", 0.2054, 0.301, 0.906], ["O", 0.5228, 0.414, 0.6957], ["N", 0.3846, 0.3164, 0.9911], ["Nb", 0.8138, 0.8575, 0.61], ["N", 0.3472, 0.8694, 0.6809], ["O", 0.2289, 0.9326, 0.5861], ["Nb", 0.8138, 0.0435, 0.6942], ["O", 0.8251, 0.5381, 0.953], ["O", 0.9714, 0.1204, 0.8056], ["O", 0.0959, 0.8084, 0.5171], ["O", 0.4068, 0.115, 0.7163], ["Nb", 0.0838, 0.3183, 0.6262], ["O", 0.2475, 0.0592, 0.662], ["O", 0.0031, 0.3401, 0.6762], ["Nb", 0.5332, 0.8222, 0.484], ["Nb", 0.9174, 0.3153, 0.7245], ["O", 0.22, 0.5485, 0.8801], ["O", 0.0675, 0.1482, 0.9663], ["O", 0.3976, 0.4802, 0.8296], ["O", 0.4221, 0.3373, 0.5294], ["Nb", 0.4622, 0.7339, 0.6698], ["Nb", 0.8831, 0.8958, 0.9164], ["N", 0.7346, 0.1393, 0.4668], ["O", 0.9887, 0.5137, 0.8902], ["Nb", 0.2074, 0.286, 0.7675], ["Nb", 0.9039, 0.1021, 0.8547], ["O", 0.2353, 0.7115, 0.4634], ["Nb", 0.5634, 0.1503, 0.7139], ["Nb", 0.6878, 0.5869, 0.6033], ["O", 0.2554, 0.3635, 0.6503], ["Nb", 0.5685, 0.8378, 0.5717], ["O", 0.6255, 0.3915, 0.8307], ["O", 0.3578, 0.3841, 0.4433], ["O", 0.5116, 0.4277, 0.9278], ["O", 0.0874, 0.0669, 0.5337], ["O", 0.5908, 0.2152, 0.7656], ["O", 0.6717, 0.5491, 0.8853], ["O", 0.0704, 0.5089, 0.6201], ["O", 0.4925, 0.1107, 0.4666], ["Nb", 0.9819, 0.6169, 0.5956], ["Nb", 0.0816, 0.904, 0.5608], ["N", 0.6659, 0.9464, 0.6071], ["Nb", 0.869, 0.3692, 0.5444], ["Nb", 0.6215, 0.1128, 0.5034], ["Nb", 0.1219, 0.8427, 0.8542], ["O", 0.1693, 0.1294, 0.7491], ["N", 0.9464, 0.7972, 0.9571], ["N", 0.8972, 0.3361, 0.4478], ["O", 0.233, 0.519, 0.5137], ["Nb", 0.9194, 0.1378, 0.5964], ["O", 0.3433, 0.2179, 0.7974], ["Nb", 0.6376, 0.9801, 0.8517], ["Nb", 0.3644, 0.3477, 0.9358], ["O", 0.3589, 0.6048, 0.6763], ["Nb", 0.0289, 0.1821, 0.4994], ["N", 0.59, 0.9519, 0.8009], ["N", 0.2881, 0.3969, 0.7346], ["O", 0.802, 0.4441, 0.7099], ["O", 0.8249, 0.3105, 0.7784], ["N", 0.7962, 0.1247, 0.6359], ["O", 0.7938, 0.7385, 0.9044], ["N", 0.7041, 0.7462, 0.5758], ["O", 0.9817, 0.2118, 0.8862], ["Nb", 0.2721, 0.9941, 0.7128], ["Nb", 0.0214, 0.0106, 0.7608], ["N", 0.6581, 0.7495, 0.4601], ["N", 0.4647, 0.627, 0.8831], ["N", 0.1906, 0.2536, 0.4817], ["O", 0.4993, 0.8087, 0.9362], ["N", 0.407, 0.881, 0.4446], ["Nb", 0.1233, 0.4499, 0.9201], ["N", 0.5987, 0.9451, 0.5195], ["Nb", 0.3413, 0.9524, 0.6281], ["N", 0.0619, 0.1531, 0.6236], ["O", 0.1905, 0.3216, 0.5714], ["O", 0.0651, 0.6107, 0.9565], ["Nb", 0.6951, 0.2651, 0.8061], ["O", 0.2723, 0.8574, 0.8883], ["Nb", 0.5293, 0.4658, 0.8728], ["O", 0.4287, 0.2984, 0.8781], ["N", 0.7039, 0.3574, 0.5212], ["O", 0.1729, 0.3353, 0.8212], ["Nb", 0.2564, 0.3568, 0.5241], ["Nb", 0.6177, 0.6967, 0.9069], ["Nb", 0.1218, 0.1226, 0.9135], ["O", 0.8525, 0.6855, 0.6265], ["O", 0.0561, 0.7677, 0.5962], ["N", 0.5714, 0.5364, 0.5693], ["N", 0.5858, 0.1409, 0.9737], ["O", 0.01, 0.3608, 0.5165], ["O", 0.4927, 0.012, 0.8856], ["Nb", 0.6286, 0.1116, 0.615], ["Nb", 0.4862, 0.8396, 0.7735], ["O", 0.2076, 0.7293, 0.8267], ["O", 0.0125, 0.0818, 0.4562], ["O", 0.601, 0.6474, 0.6494], ["O", 0.8874, 0.1834, 0.5352], ["O", 0.8154, 0.945, 0.8593], ["O", 0.2306, 0.1037, 0.8642], ["Nb", 0.2911, 0.2488, 0.8494], ["N", 0.0259, 0.991, 0.8912], ["O", 0.7127, 0.4266, 0.6308], ["O", 0.5304, 0.5155, 0.4742], ["O", 0.5769, 0.2227, 0.6598], ["O", 0.4355, 0.7248, 0.8066], ["N", 0.2668, 0.0504, 0.943], ["O", 0.0308, 0.5673, 0.4593], ["N", 0.7325, 0.1468, 0.845], ["O", 0.8786, 0.8744, 0.4391], ["O", 0.1211, 0.9276, 0.7248], ["O", 0.4803, 0.7467, 0.53], ["Nb", 0.383, 0.9353, 0.9197], ["O", 0.3752, 0.8942, 0.9809], ["O", 0.0228, 0.3744, 0.9584], ["O", 0.0486, 0.3471, 0.7546], ["O", 0.8498, 0.908, 0.6637], ["O", 0.5259, 0.7705, 0.7223], ["O", 0.8805, 0.9525, 0.7422], ["O", 0.4591, 0.0613, 0.6166], ["O", 0.0239, 0.6052, 0.541], ["Nb", 0.6799, 0.3759, 0.6805], ["O", 0.0654, 0.9146, 0.8065], ["Nb", 0.1239, 0.6372, 0.4972], ["N", 0.7862, 0.9975, 0.9426], ["N", 0.9182, 0.9532, 0.5783], ["Nb", 0.5629, 0.4378, 0.524], ["Nb", 0.9228, 0.6326, 0.9217], ["O", 0.3541, 0.9239, 0.761], ["O", 0.6179, 0.8203, 0.8693], ["O", 0.9445, 0.1445, 0.7209], ["O", 0.7505, 0.2324, 0.7044], ["N", 0.452, 0.8126, 0.6157], ["O", 0.6329, 0.1623, 0.5633], ["N", 0.6232, 0.6582, 0.9679], ["Nb", 0.3324, 0.6205, 0.8477], ["N", 0.9334, 0.3173, 0.5946], ["Nb", 0.351, 0.4364, 0.687], ["O", 0.0113, 0.7532, 0.878], ["N", 0.6509, 0.015, 0.7043], ["O", 0.8366, 0.5239, 0.5714]]}, "structure_after_r2scan": {"lattice_angstrom": [[11.361, 0.0, 0.0], [0.0, 11.361, 0.0], [0.0, 0.0, 33.596]], "sites_fractional": [["Ge", 0.9712, 0.9745, 0.415], ["Ge", 0.2498, 0.2702, 0.428], ["Ge", 0.9509, 0.467, 0.4225], ["Ge", 0.2969, 0.7823, 0.4234], ["Ge", 0.4795, 0.0096, 0.4226], ["Ge", 0.7836, 0.2473, 0.426], ["Ge", 0.4801, 0.4647, 0.424], ["Ge", 0.7578, 0.7799, 0.4207], ["Ge", 0.1159, 0.3822, 0.3835], ["Ge", 0.3571, 0.1324, 0.3818], ["Ge", 0.1332, 0.8697, 0.3828], ["Ge", 0.3862, 0.6255, 0.383], ["Ge", 0.6264, 0.3543, 0.385], ["Ge", 0.8767, 0.1263, 0.3754], ["Ge", 0.6272, 0.8975, 0.3799], ["Ge", 0.8591, 0.623, 0.3823], ["Ge", 0.0069, 0.2529, 0.3374], ["Ge", 0.2454, 0.999, 0.3382], ["Ge", 0.9985, 0.7432, 0.3405], ["Ge", 0.251, 0.5028, 0.3403], ["Ge", 0.4962, 0.2469, 0.3391], ["Ge", 0.7509, 0.0051, 0.335], ["Ge", 0.5066, 0.7552, 0.3395], ["Ge", 0.7407, 0.4934, 0.3397], ["Ge", 0.125, 0.125, 0.2959], ["Ge", 0.375, 0.375, 0.2959], ["Ge", 0.125, 0.625, 0.2959], ["Ge", 0.375, 0.875, 0.2959], ["Ge", 0.625, 0.125, 0.2959], ["Ge", 0.875, 0.375, 0.2959], ["Ge", 0.625, 0.625, 0.2959], ["Ge", 0.875, 0.875, 0.2959], ["Ge", 0.0, 0.0, 0.2536], ["Ge", 0.25, 0.25, 0.2536], ["Ge", 0.0, 0.5, 0.2536], ["Ge", 0.25, 0.75, 0.2536], ["Ge", 0.5, 0.0, 0.2536], ["Ge", 0.75, 0.25, 0.2536], ["Ge", 0.5, 0.5, 0.2536], ["Ge", 0.75, 0.75, 0.2536], ["Ge", 0.125, 0.375, 0.2114], ["Ge", 0.375, 0.125, 0.2114], ["Ge", 0.125, 0.875, 0.2114], ["Ge", 0.375, 0.625, 0.2114], ["Ge", 0.625, 0.375, 0.2114], ["Ge", 0.875, 0.125, 0.2114], ["Ge", 0.625, 0.875, 0.2114], ["Ge", 0.875, 0.625, 0.2114], ["Ge", 0.0, 0.25, 0.1691], ["Ge", 0.25, 0.0, 0.1691], ["Ge", 0.0, 0.75, 0.1691], ["Ge", 0.25, 0.5, 0.1691], ["Ge", 0.5, 0.25, 0.1691], ["Ge", 0.75, 0.0, 0.1691], ["Ge", 0.5, 0.75, 0.1691], ["Ge", 0.75, 0.5, 0.1691], ["Ge", 0.125, 0.125, 0.1268], ["Ge", 0.375, 0.375, 0.1268], ["Ge", 0.125, 0.625, 0.1268], ["Ge", 0.375, 0.875, 0.1268], ["Ge", 0.625, 0.125, 0.1268], ["Ge", 0.875, 0.375, 0.1268], ["Ge", 0.625, 0.625, 0.1268], ["Ge", 0.875, 0.875, 0.1268], ["Ge", 0.9957, 0.0012, 0.0799], ["Ge", 0.2518, 0.2455, 0.0876], ["Ge", 0.0, 0.4967, 0.0843], ["Ge", 0.2526, 0.7488, 0.0822], ["Ge", 0.5067, 0.9878, 0.0856], ["Ge", 0.7527, 0.2551, 0.0831], ["Ge", 0.5029, 0.5035, 0.0837], ["Ge", 0.7495, 0.7558, 0.0831], ["Ge", 0.1296, 0.3647, 0.0448], ["Ge", 0.3779, 0.1166, 0.0498], ["Ge", 0.1319, 0.8754, 0.0375], ["Ge", 0.3852, 0.6279, 0.038], ["Ge", 0.6313, 0.3856, 0.0405], ["Ge", 0.8612, 0.1296, 0.0356], ["Ge", 0.6323, 0.8846, 0.0365], ["Ge", 0.8739, 0.6253, 0.0433], ["Ge", 0.0089, 0.2516, 0.9978], ["Ge", 0.2724, 0.0018, 0.9986], ["Ge", 0.0194, 0.7206, 0.9994], ["Ge", 0.2926, 0.4496, 0.0074], ["Ge", 0.5154, 0.2282, 0.0114], ["Ge", 0.7065, 0.0462, 0.9889], ["Ge", 0.51, 0.7561, 0.9929], ["Ge", 0.7219, 0.5471, 0.9968], ["N", 0.2651, 0.4694, 0.9527], ["N", 0.1975, 0.2873, 0.9073], ["O", 0.5149, 0.3831, 0.694], ["N", 0.381, 0.3086, 0.9921], ["Nb", 0.8235, 0.8236, 0.6122], ["N", 0.3468, 0.8394, 0.6807], ["O", 0.2243, 0.8957, 0.5893], ["Nb", 0.8165, 0.0116, 0.6962], ["O", 0.8209, 0.5234, 0.9555], ["O", 0.9688, 0.0983, 0.8067], ["O", 0.0853, 0.784, 0.5186], ["O", 0.4104, 0.0829, 0.7176], ["Nb", 0.0809, 0.2916, 0.6259], ["O", 0.2575, 0.0357, 0.6614], ["O", 0.9936, 0.3104, 0.6749], ["Nb", 0.5372, 0.8229, 0.486], ["Nb", 0.9094, 0.2908, 0.724], ["O", 0.2147, 0.5296, 0.8803], ["O", 0.0657, 0.1334, 0.9677], ["O", 0.394, 0.4574, 0.8318], ["O", 0.4163, 0.3168, 0.5303], ["Nb", 0.4634, 0.702, 0.6684], ["Nb", 0.8752, 0.8845, 0.9185], ["N", 0.7499, 0.1295, 0.4633], ["O", 0.9843, 0.5045, 0.8935], ["Nb", 0.1989, 0.2663, 0.768], ["Nb", 0.8985, 0.0857, 0.8555], ["O", 0.2396, 0.7053, 0.4655], ["Nb", 0.5662, 0.1215, 0.7156], ["Nb", 0.6871, 0.5605, 0.6003], ["O", 0.247, 0.3323, 0.6501], ["Nb", 0.5775, 0.8206, 0.5718], ["O", 0.6208, 0.372, 0.8322], ["O", 0.3623, 0.3729, 0.4424], ["O", 0.5112, 0.4085, 0.9287], ["O", 0.0993, 0.0372, 0.5355], ["O", 0.5845, 0.189, 0.7675], ["O", 0.6675, 0.5348, 0.886], ["O", 0.0658, 0.4799, 0.621], ["O", 0.5149, 0.0966, 0.4677], ["Nb", 0.9769, 0.5804, 0.5934], ["Nb", 0.0765, 0.8765, 0.5631], ["N", 0.6753, 0.9087, 0.6141], ["Nb", 0.8645, 0.3335, 0.5401], ["Nb", 0.647, 0.1139, 0.5029], ["Nb", 0.1215, 0.8257, 0.8566], ["O", 0.1638, 0.1095, 0.7505], ["N", 0.9453, 0.7882, 0.9581], ["N", 0.8725, 0.3577, 0.4505], ["O", 0.2355, 0.4981, 0.51], ["Nb", 0.9135, 0.1138, 0.5971], ["O", 0.3353, 0.2008, 0.7985], ["Nb", 0.6332, 0.9589, 0.8523], ["Nb", 0.3581, 0.3354, 0.937], ["O", 0.3556, 0.5757, 0.6747], ["Nb", 0.0431, 0.1515, 0.5017], ["N", 0.587, 0.9185, 0.8021], ["N", 0.2838, 0.3735, 0.7344], ["O", 0.7943, 0.4167, 0.707], ["O", 0.8197, 0.2931, 0.7783], ["N", 0.8036, 0.097, 0.6408], ["O", 0.7897, 0.724, 0.9086], ["N", 0.7095, 0.7203, 0.5744], ["O", 0.9755, 0.1957, 0.8868], ["Nb", 0.2756, 0.9636, 0.7116], ["Nb", 0.0258, 0.9888, 0.7623], ["N", 0.6598, 0.7495, 0.4615], ["N", 0.4573, 0.6086, 0.886], ["N", 0.1966, 0.2337, 0.4807], ["O", 0.4913, 0.7939, 0.9383], ["N", 0.4087, 0.8795, 0.4467], ["Nb", 0.118, 0.4366, 0.9215], ["N", 0.6062, 0.9355, 0.5245], ["Nb", 0.3449, 0.9226, 0.6274], ["N", 0.0588, 0.1272, 0.6228], ["O", 0.1816, 0.2977, 0.5697], ["O", 0.0589, 0.6004, 0.9618], ["Nb", 0.6898, 0.2476, 0.8058], ["O", 0.2646, 0.846, 0.8921], ["Nb", 0.5262, 0.4469, 0.874], ["O", 0.4206, 0.2821, 0.8798], ["N", 0.6876, 0.2996, 0.5195], ["O", 0.164, 0.3194, 0.8213], ["Nb", 0.2514, 0.3382, 0.5232], ["Nb", 0.6134, 0.6776, 0.9098], ["Nb", 0.117, 0.1088, 0.9145], ["O", 0.8475, 0.6465, 0.6263], ["O", 0.0363, 0.7399, 0.5965], ["N", 0.5771, 0.508, 0.5642], ["N", 0.5871, 0.1393, 0.9744], ["O", 0.0091, 0.3301, 0.515], ["O", 0.4891, 0.9958, 0.8862], ["Nb", 0.6369, 0.0752, 0.6182], ["Nb", 0.4863, 0.8088, 0.7724], ["O", 0.2089, 0.7142, 0.8297], ["O", 0.015, 0.0669, 0.457], ["O", 0.5965, 0.611, 0.6469], ["O", 0.8925, 0.1514, 0.5333], ["O", 0.8089, 0.9286, 0.8611], ["O", 0.2248, 0.0904, 0.8656], ["Nb", 0.2837, 0.2356, 0.85], ["N", 0.0199, 0.9776, 0.8926], ["O", 0.7063, 0.3968, 0.6284], ["O", 0.5413, 0.4911, 0.4728], ["O", 0.5774, 0.1909, 0.6603], ["O", 0.4355, 0.6951, 0.8056], ["N", 0.2675, 0.0433, 0.9445], ["O", 0.03, 0.563, 0.4585], ["N", 0.7269, 0.1273, 0.8438], ["O", 0.8812, 0.8676, 0.438], ["O", 0.1226, 0.9058, 0.7248], ["O", 0.4868, 0.7362, 0.5303], ["Nb", 0.3808, 0.9235, 0.9215], ["O", 0.3778, 0.8917, 0.9829], ["O", 0.0177, 0.3606, 0.9596], ["O", 0.041, 0.3263, 0.7535], ["O", 0.8584, 0.8756, 0.6658], ["O", 0.5266, 0.7399, 0.7207], ["O", 0.8861, 0.9256, 0.7444], ["O", 0.466, 0.0266, 0.6126], ["O", 0.0382, 0.574, 0.5419], ["Nb", 0.672, 0.3468, 0.6779], ["O", 0.0689, 0.8969, 0.8079], ["Nb", 0.1275, 0.6228, 0.4958], ["N", 0.7799, 0.985, 0.9451], ["N", 0.9172, 0.9311, 0.5795], ["Nb", 0.5577, 0.4056, 0.5207], ["Nb", 0.9199, 0.6215, 0.926], ["O", 0.3545, 0.8946, 0.7607], ["O", 0.6133, 0.8036, 0.8735], ["O", 0.9395, 0.1201, 0.7219], ["O", 0.7426, 0.2075, 0.7068], ["N", 0.4547, 0.7852, 0.616], ["O", 0.6743, 0.1271, 0.5697], ["N", 0.6196, 0.6465, 0.9702], ["Nb", 0.3302, 0.6, 0.849], ["N", 0.9278, 0.2905, 0.592], ["Nb", 0.3446, 0.4087, 0.6858], ["O", 0.0094, 0.7386, 0.8799], ["N", 0.6545, 0.9852, 0.7079], ["O", 0.8368, 0.4909, 0.5671]]}, "definitions": "The barrier for holes is the channel's valence edge less the insulator's, and that for electrons is the insulator's conduction edge less the channel's. By our own rule, the glass's valence edge passes over one filled level for every 20 anions, which in oxides usually puts it 0.2 to 0.7 eV under the highest, and with nitrogen can put it further. Its conduction edge passes over up to as many empty levels that are spread over fewer than ten atoms.", "run_times": ["r²SCAN and HSE06 on the channel's crystal in our DFT code (8 atoms): 44 s on 16 vCPUs (Intel Xeon).", "melt, quench and vibrations of the glass with PET-MAD, 6 runs (102 atoms): 967 to 1,585 s each on 4 vCPUs (AMD EPYC, Intel Xeon).", "r²SCAN relaxation of the glass in our DFT code, 6 runs (102 atoms): 136 to 446 s each on 16 vCPUs (AMD EPYC).", "levels of the glass in our DFT code, once with HSE06 and twice with dielectric-dependent PBE0, 6 runs (102 atoms): 248 to 392 s each on 16 vCPUs (AMD EPYC).", "melt and quench of the insulator on the channel with PET-MAD, 10 runs (229 atoms): 573 to 1,327 s each on 16 vCPUs (AMD EPYC, Intel Xeon).", "r²SCAN relaxation of the stack in our DFT code, 10 runs (229 atoms): 248 to 500 s each on 16 vCPUs (AMD EPYC)."]}